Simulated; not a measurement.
{"formula": "Rb2SrOs2O7", "space_group": "I4/mmm", "property": "band gap", "method": {"name": "HSE06, without phonons or spin–orbit coupling", "program": "dft", "known_error": "In our one test on a magnet of a 4d or 5d metal HSE06's gap was about 2 eV wider than the measured one, and in 44 magnetic insulators of 3d metals it missed by 0.7 eV on average."}, "notes": ["Whether the gap is direct is judged in the zone of the magnetic cell, which is twice as large as the crystal's primitive cell and folds its bands.", "Spin–orbit coupling, which is left out, may change this gap.", "The remaining notes are on the crystal's structure and ground state.", "The magnetic orders were compared without spin–orbit coupling, which is strong on Os, and can change which is lowest.", "r²SCAN can choose the wrong magnetic order, or give one to a crystal that really has none."], "values": {"band_gap_eV": 1.99, "gap_type": "indirect", "least_direct_gap_eV": 2.31, "band_gap_with_spin_orbit_eV": null}, "structure": {"cell": {"a": 3.92, "c": 22.241}, "sites": [["Rb", "4e", 0, 0, 0.1914], ["Sr", "2a", 0, 0, 0], ["Os", "4e", 0, 0, 0.4083], ["O", "2b", 0, 0, 0.5], ["O", "4e", 0, 0, 0.3246], ["O", "8g", 0, 0.5, 0.0854]], "relaxed_in": "r²SCAN", "starting_structure": "a calculated one from the Open Quantum Materials Database"}, "ground_state": {"method": "r²SCAN", "program": "dft", "energy_above_hull_meV_per_atom": 12, "band_gap_eV": 0.67, "band_gap_with_spin_orbit_eV": 0.54, "magnetic_order": "antiferromagnetic"}, "notes_on_the_results": {"notes": ["HSE06 with spin–orbit coupling isn't set up here for magnets. The change that the coupling makes in r²SCAN would leave a gap of 1.86 eV, but what it does to this partly filled shell there needn't hold in HSE06."]}, "run_times": {"this_property": ["HSE06 single point with band energies (24 atoms, 36 k-points, bands at 6 k-points, spin-polarised): 1.9 min on 16 vCPUs (Intel Xeon)."]}}